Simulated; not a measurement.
{"formula": "CoRh5Al4", "space_group": "P4/mmm", "property": "magnetic ground state among collinear orders", "method": {"name": "r²SCAN", "program": "dft", "known_error": "On metals of V to Ni other than oxides and halides in our tests, it told rightly whether a magnet has a net moment or is an antiferromagnet in 82 of 96, made strong magnets' net moments 14% too large on average, and gave moments to 13 of 22 that have no magnetic order. Its competing phases and elements may have used any of our builds. Put on one zero, their energies agreed within 0.13 meV per atom in nine of ten, but about one magnetic run in fifty ended in another state."}, "notes": ["The moments are spins alone, and a site's is that within a sphere whose radius is about 0.4 of its atom's shortest bond.", "A label such as Rh2 counts that element's sites, in the structure's order.", "Moments that are too large can reverse the polarisation's sign, as they do in iron.", "r²SCAN puts the magnetic metals Cr, Fe and Co too low in energy beside many of their compounds, so one that has been made can seem unstable, most of all where that element is among its competing phases.", "In our tests r²SCAN made most magnetic metals' net moments too large, a few by over half. A weak moment can be several times too large, and even a large one may not be real."], "caution": "Some of these results are doubtful; see the notes after them.", "structure": {"cell": {"a": 2.958, "c": 15.009}, "sites": [["Co", "1a", 0, 0, 0], ["Rh", "1d", 0.5, 0.5, 0.5], ["Rh", "2h", 0.5, 0.5, 0.1035], ["Rh", "2h", 0.5, 0.5, 0.3015], ["Al", "2g", 0, 0, 0.1984], ["Al", "2g", 0, 0, 0.3996]], "relaxed_in": "r²SCAN", "starting_structure": "a calculated one from the Alexandria database"}, "values": {"magnetic_order": "ferromagnetic", "kind_of_order_is_decided_in_this_method": false, "net_moment_μB_per_formula_unit": 2.99, "magnetisation_T": 0.27, "site_moments_μB": {"Co": 2.28, "Rh2": 0.4}, "spin_polarisation_at_fermi_level_percent": -60, "list_of_orders": [{"order": "spins opposed in none of the Co–Co pairs at 2.96 Å and all at 15.01 Å", "energy_meV_per_magnetic_atom": -15.1}, {"order": "spins opposed in none of the Co–Co pairs at 2.96 Å and half at 15.01 Å", "energy_meV_per_magnetic_atom": -0.6}, {"order": "parallel spins", "energy_meV_per_magnetic_atom": 0}, {"order": "spins opposed in all of the Co–Co pairs at 2.96 Å and all at 15.01 Å", "energy_meV_per_magnetic_atom": 59}]}, "ground_state": {"method": "r²SCAN", "program": "dft", "energy_above_hull_meV_per_atom": 17}, "notes_on_the_results": {"notes": ["By their coarse meshes of k-points, the list's energies can be several meV off.", "The polarisation is averaged over about 0.1 eV, and is negative since it favours the minority spin.", "The magnetic order is undecided, since the lowest states are too close to rank with confidence. One of them has opposed spins and no net moment, and the values are for another.", "This is the lowest state found from 11 collinear starts. The list's distances and energies, per Co, are from rougher runs with fewer k-points, on the structure relaxed from parallel spins. With the full k-points, and relaxed only where that promised a gain, the best other state lies 0.1 meV per Co higher. The list leaves out further states, from +62 up."]}}